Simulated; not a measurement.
{"fragment": "N", "formula": "N", "covered_by": "(CH3)3CN*, 5 in the cell, or 2.9 a nm²", "face": "Mo(110)", "about": "Part of a network of reactions for the thermal atomic layer deposition of Mo on itself. The slab was cut from the crystal at rev-vdW-DF2's lattice (a = 3.149 Å), and is 6.7 Å thick, with its lowest 50% of atoms held. In rev-vdW-DF2's tests of this slab with Cl, CO and an adatom, a finer k-mesh than the energies' moved an energy of adsorption by up to 0.03 eV (1.5%), a wider cell (where the site was the same) by 0.02 eV (0.8%), and more held layers by 0.02 eV (0.9%), where the percentages are of those energies' mean size. ", "method": "Plane-wave PAW DFT in our DFT code. rev-vdW-DF2 made the structures and vibrations, from starts that learned potentials proposed, and r²SCAN+rVV10, optB88-vdW and RPBE are single points on those structures. optB88-vdW is close kin to rev-vdW-DF2, so their agreement shows little. RPBE has no dispersion, so it binds large fragments too weakly, to the slab and to each other. A star marks what is adsorbed. Energies are electronic, with no zero-point energy unless they say so. PET-MAD ran with D3 dispersion. The slab is Mo100, with its lowest 50 atoms held, in a cell of 1.75 nm² by 25 Å, with a dipole correction. Its k-mesh is 2×2 shifted for structures and 3×3 for energies, which are extrapolated from a Gaussian smearing of 0.2 eV. Each energy had a search for lower electronic states. rev-vdW-DF2's also tested for a magnet, and the other methods have spin only where it found one. In a bond or a structure the slab's atoms are marked (s) and the layer's (l), and z is from the slab's highest atom under the layer alone. Atoms count as bonded within 1.22 times the sum of their covalent radii plus 0.1 Å, and hollows of different stacking aren't told apart. Wavenumbers are with the slab held still, so by the reduced mass the stretch of a bond to one of its atoms is too low, by up to about half where that atom is much the lighter. The layer is held still too, so the stretch of a heavy atom's bond to one of its light atoms can be several times too low. The layer's copies are spectators, and whatever the equation names is added to them. Every structure has that same count, which stay whole on the slab but are arranged anew, and its energy is taken against the layer alone, as its own search arranged it, which needn't be the lowest way. What is added can squeeze the spectators into the rest of a small cell, which can cost more than on a wide face at this coverage. Only a metal atom that is added, bare or in a complex, may bond to spectators, and not if one of its ligands is their like. Any other bond to one counts as another species, and so as another step. Whether such a layer would form, or last at a process's temperature, isn't tested here.", "the_layer_alone_in_rev-vdW-DF2": {"copies_by_their_bonds": {"N to 3 Mo": 5}}, "known_errors": ["Against 9 binding energies of H, O and small molecules on Ru, Rh and Ir, derived from measurements, the mean absolute error was 0.33 eV (29% of the mean size) in rev-vdW-DF2, 0.49 (43%) in r²SCAN+rVV10, 0.33 (29%) in optB88-vdW and 0.29 (25%) in RPBE. In rev-vdW-DF2, all of them were too strong. RPBE's error is mostly that of NH₃ and two alkanes, which it binds too weakly or not at all. In rev-vdW-DF2, 7 differences between them of over 0.2 eV (0.61 on average) were 25% off, and 100% had the right sign. So rev-vdW-DF2 missed our pass mark (0.2 eV and 25%, with differences under 50% off and 85% right in sign). Trends between faces are barely tested. No measured case had a halogen, a precursor or a large ligand, or was on Mo or a compound.", "That check is of clean faces. Among spectators only two values were checked, water's binding among O on Ru and CO's barrier to burning among O on Rh (with 0.44 of a layer, against the measured 0.5), and the mean absolute error was 0.18 eV (20% of the mean size) in rev-vdW-DF2, 0.33 (37%) in r²SCAN+rVV10, 0.18 (21%) in optB88-vdW and 0.27 (30%) in RPBE. These are too few for a pass.", "A lower arrangement may exist. A fragment that is no step's reactant has seldom had such a start.", "Of 161 random states and tops on covered faces, a search twice as long from another seed found one lower by over 0.1 eV for 29 (18%), by 1.12 eV at most, and only a higher one for 25. It found one for 1 of the 2 that had none.", "In 14 random cases with no spin in the narrower cells, VASP's r²SCAN+rVV10 gave the saddles' heights over their two ends within 0.008 eV of this program's on average (1.0% of their mean size), and 0.04 eV at worst."], "search": "The learned potential PET-MAD relaxed 73 starts, and then 32 changes to the lowest. Some were set aside, as a spectator broke up (15 starts); it bonded to a spectator (2 starts). Another learned potential relaxed the lowest again. DFT relaxed 4 of the proposed structures.", "reaction": "NH3(g) → N* + 1.5 H2(g)", "its_energy_eV": {"covered": {"rev-vdW-DF2": -1.03, "r²SCAN+rVV10": -1.05, "optB88-vdW": -1.1, "RPBE": -0.55, "range": "0.55 eV, 59% of their mean size (0.07 eV without RPBE)", "signs": "agree"}, "clean": {"rev-vdW-DF2": -0.95, "r²SCAN+rVV10": -0.95, "optB88-vdW": -1.01, "RPBE": -0.59}}, "rise_from_the_clean_face_eV": {"rev-vdW-DF2": -0.08, "r²SCAN+rVV10": -0.09, "optB88-vdW": -0.09, "RPBE": 0.04, "range": "0.13 eV, of values near zero (0.01 eV without RPBE)", "signs": "differ, but only by RPBE's"}, "in_rev-vdW-DF2": {"bonded": "N to 3 Mo", "bonded_on_the_clean_face": "N to 3 Mo", "bonds_to_the_slab_Å": {"N1–Mo(s)": [1.96, 1.97, 2.08]}, "bader_charge_e": -1.23, "work_function_eV": {"the_layer_alone": 3.5, "with_it": 3.56}, "wavenumbers_cm-1": "299 448 553", "to_the_nearest_spectators_Å": ["N1–H(l) 2.73", "N1–H(l) 2.92", "N1–H(l) 3.02"], "structure_Å": "N1 0.00 0.00 1.04; Mo(s) -0.44 -1.59 -0.02; Mo(s) -1.40 1.01 -0.11; Mo(s) 1.40 0.88 -0.03; H(l) 1.73 -1.04 2.88; H(l) -2.28 0.05 2.88; H(l) -0.98 2.20 2.86"}, "notes": ["Some of the clean face's values are from a cell of another width."], "run_times": ["a search for a fragment's layers with the learned potential PET-MAD (226 atoms): 4,236 s on 16 vCPUs (AMD EPYC).", "anneals by molecular dynamics, and relaxations with a learned potential, and not DFT (170 atoms): 142 s on one shared H100.", "relaxations with a learned potential, and not DFT, 2 runs (170 to 171 atoms): 2 to 3 s each on one shared H100.", "rev-vdW-DF2 relaxation of a slab in our DFT code, 8 runs (170 to 171 atoms): 277 to 1,321 s each on 16 vCPUs (AMD EPYC, Intel Xeon).", "a run of our DFT code that needed more memory, 2 runs (170 to 171 atoms): 297 to 560 s each on 16 vCPUs (AMD EPYC, Intel Xeon).", "rev-vdW-DF2 single point on a slab in our DFT code, with a search for lower electronic states, 2 runs (170 to 171 atoms): 303 to 418 s each on 32 vCPUs (AMD EPYC).", "a search for a fragment's poses with the learned potential PET-MAD (101 atoms): 94 s on 16 vCPUs (Intel Xeon).", "a search for a fragment's poses among spectators with the learned potential PET-MAD (171 atoms): 901 s on 16 vCPUs (AMD EPYC).", "r²SCAN+rVV10 single point on a slab in our DFT code, with a search for lower electronic states, 2 runs (170 to 171 atoms): 345 to 626 s each on 16 vCPUs (AMD EPYC, Intel Xeon).", "optB88-vdW single point on a slab in our DFT code, with a search for lower electronic states, 2 runs (170 to 171 atoms): 108 to 203 s each on 16 vCPUs (AMD EPYC, Intel Xeon).", "RPBE single point on a slab in our DFT code, with a search for lower electronic states, 2 runs (170 to 171 atoms): 95 to 166 s each on 16 vCPUs (AMD EPYC, Intel Xeon).", "rev-vdW-DF2 single point on a slab in our DFT code, with a search for lower electronic states (170 atoms): 82 s on 16 vCPUs (AMD EPYC).", "rev-vdW-DF2 force constants of an adsorbate by finite differences in our DFT code (171 atoms): 202 s on 16 vCPUs (AMD EPYC)."]}